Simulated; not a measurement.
{"formula": "Rb2AuBrF8", "space_group": "Immm", "property": "orbital make-up of the electronic states", "method": {"name": "r²SCAN, with Löwdin's projections of the states", "program": "our DFT code", "known_error": "In our tests on 61 crystals, our DFT code and VASP agreed within 0.05 eV on a centre and 1 point on a share nine times in ten, but another choice of orbitals often changes a share by 10 to 60% of itself, and typically moves a centre by 0.1 eV, or by 0.3 for an early metal's d and 0.7 for a metal's p."}, "notes": ["Our DFT code projects the states on free atoms' orbitals, made orthogonal by Löwdin's method, and our own script averages over energy, so counts and shares are approximate.", "A shell's centre is the mean energy of the middle 80% of its filled states, over all its element's atoms, and its marks are the means around their 10% and 90% points. Its count includes its share of the bonds, so a formally empty shell has one too.", "What a shell has below the lowest energy that is counted, as in the 2s bands of N, O and F, is left out, so its count can be short.", "Energies are from the valence-band top, and states are counted down to −12 eV, or −17 for Rb 4p. A shell may have gaps between its marks, so its centre is a mean and needn't be a level. Weight in a distant band can pull a mark far out, and the centre too.", "The shares of the highest filled and the lowest empty state are means over any states that are degenerate with them. Those within 0.3 eV can differ, since a flatter band nearby can outweigh that state.", "The rest of the states lies in shells that aren't named, such as most elements' outer s, or in no orbital, as between the atoms. Most metals' empty p shells aren't projected on, so their neighbours' counts and shares take in part of that weight.", "These states are calculated without spin–orbit coupling, which would split Au 5d, Br 4p and Rb 4p.", "The remaining notes are on the crystal's structure and ground state.", "In our tests on compounds of Rh, Ir, Pd, Pt or Au with oxygen or a halogen, the gap in r²SCAN was typically 30 to 50% narrower than HSE06's, which may itself be too wide."], "values": {"filled_shells": {"Rb 4p": {"electrons_per_atom": 6.0, "centre_eV": -8.12, "lower_mark_eV": -8.2, "upper_mark_eV": -7.7}, "Au 5d": {"electrons_per_atom": 8.6, "centre_eV": -3.1, "lower_mark_eV": -6.0, "upper_mark_eV": -0.7}, "Br 4p": {"electrons_per_atom": 3.3, "centre_eV": -3.9, "lower_mark_eV": -6.6, "upper_mark_eV": -0.1}, "F 2p": {"electrons_per_atom": 5.5, "centre_eV": -3.01, "lower_mark_eV": -5.7, "upper_mark_eV": -1.2}}, "shares_within_0.3_eV_of_the_valence_band_top_percent": {"Br 4p": 51, "F 2p": 44, "Au 5d": 5, "the rest": 1}, "shares_within_0.3_eV_of_the_conduction_band_bottom_percent": {"Au 5d": 49, "F 2p": 46, "the rest": 5}, "shares_of_the_highest_filled_state_percent": {"F 2p": 45, "Br 4p": 42, "Au 5d": 12, "the rest": 2}, "shares_of_the_lowest_empty_state_percent": {"Au 5d": 49, "F 2p": 45, "the rest": 5}}, "structure": {"cell": {"a": 5.211, "b": 6.55, "c": 12.056}, "sites": [["Rb", "4i", 0, 0, 0.2177], ["Au", "2b", 0, 0.5, 0.5], ["Br", "2d", 0.5, 0, 0.5], ["F", "4g", 0, 0.2079, 0], ["F", "4j", 0.5, 0, 0.3407], ["F", "8l", 0, 0.2971, 0.3834]], "relaxed_in": "r²SCAN", "starting_structure": "a calculated one, made by putting other elements into a structure from the Materials Project or the Crystallography Open Database and relaxing it with the learned potential PET-OMat"}, "ground_state": {"method": "r²SCAN", "program": "our DFT code", "energy_above_hull_meV_per_atom": 2, "magnetic_order": "none"}, "notes_on_the_results": {"notes": ["The highest energy at which Rb 4p holds most of the states is −7.95 eV, and the next band begins 1.15 eV above that."]}, "run_times": {"this_property": ["Our DFT code, r²SCAN single point with density of states (12 atoms, 6×6×6 k-mesh, 12×12×12 k-mesh for the density of states): 33 s on 16 vCPUs (Intel Xeon)."]}}